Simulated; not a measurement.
{"formula": "NbV2Sb", "space_group": "Ama2", "property": "Mössbauer parameters", "of": {"nucleus": "121Sb"}, "method": {"name": "r²SCAN", "program": "dft", "known_error": "In our tests its isomer shifts missed 16 measured ones by 0.5 mm/s on average, and its quadrupole couplings missed 83 measured ones of various elements, three of them Sb's, by 10% in the median."}, "notes": ["The parameters are for atoms at rest. Velocities are for the γ ray of 37.13 keV. The coupling is eQVzz, for the ground level's tabulated quadrupole moment Q of −543 mb (Stone, IAEA, INDC(NDS)-0833, 2021).", "The hyperfine field rests on the calculated magnetic order, leaves out its orbital and dipolar parts, and isn't given as a value. At Sb in Pd₂MnSb it was 15% too large (Phys. Rev. C 13, OSTI 7362589).", "The isomer shift is against InSb, from the density at the nucleus by a straight line that is fitted to the measured shifts of 16 sites. In our tests that line put InSb itself at +0.47 mm/s, and not at zero. How well it ranks similar crystals hasn't been tested.", "Spin–orbit coupling is left out, which can move the gradients at and beside Sb. In our tests it moved some heavy elements' by next to nothing, and Bi's in Bi₂Se₃ by over half.", "The gradients are those of the magnetic state, whose order, uneven filling of the orbitals or slight distortion can give a site a gradient or an asymmetry that the structure's symmetry forbids."], "caution": "The crystal's structure or ground state is in some doubt; see the notes after the results.", "values": {"sites": {"Sb": {"isomer_shift_mm_per_s": 3.42, "quadrupole_coupling_mm_per_s": -1.34, "Vzz_1e21_V_per_m2": 3.06, "asymmetry": 0.16, "Vzz_axis": "at 62° to its shortest bond (to V)", "contact_hyperfine_field_T": null}}}, "structure": {"cell": {"a": 5.037, "b": 7.113, "c": 7.182}, "sites": [["Nb", "4b", 0.25, 0.1239, 0], ["V", "4a", 0, 0, 0.3652], ["V", "4b", 0.25, 0.3702, 0.2532], ["Sb", "4b", 0.25, 0.2369, 0.6216]], "relaxed_in": "r²SCAN", "starting_structure": "a calculated one from the Open Quantum Materials Database"}, "ground_state": {"method": "r²SCAN", "program": "dft", "energy_above_hull_meV_per_atom": 48, "magnetic_order": "antiferromagnetic", "kind_of_order_is_decided_in_this_method": false}, "notes_on_the_results": {"notes": ["At Sb the calculation gives a contact hyperfine field of zero.", "By Löwdin's projections, Sb's valence shell holds 1.40 s and 3.69 p electrons, of which the p orbital along the axis of Vzz holds 1.23 electrons, and the two across it 1.23 each on average. These counts move charge from anions to cations, so they compare only between sites with like neighbours, and to about 0.03 electron. In our tests an imbalance of under 0.2 electron followed the gradient poorly. In a few test crystals an s electron was worth about −19 mm/s of shift, and a p electron +1.", "The remaining notes are on the crystal's structure and ground state.", "The magnetic order is undecided, since the lowest states are too close to rank with confidence. DFT often gives a metal weak moments that the real one lacks, so this one's may not be real."]}, "run_times": {"this_property": ["r²SCAN single point with electric field gradients, 2 runs (8 atoms, spin-polarised): 4.2 min (1,458 k-points) and 6.7 min (3,072 k-points) on 16 vCPUs (AMD EPYC).", "r²SCAN single point (8 atoms, 700 k-points, spin-polarised): 96 s on 16 vCPUs (AMD EPYC).", "Together these used 3.3 vCPU-hours."]}}